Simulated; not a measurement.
{"formula": "Tl2Se", "space_group": "P-3m1", "property": "relaxed structure and formation energy", "method": {"name": "r²SCAN+rVV10", "program": "our DFT code"}, "notes": ["A learned potential took the relaxation's first steps, and DFT finished it. No distortion of lower symmetry was looked for, except any that an order of spins or orbitals brings, so the crystal may be unstable against one.", "The values with spin–orbit coupling rest on a further run, with no atom moved. All the others leave it out. In our tests on six compounds, our DFT code and VASP differed by 0.01 eV per atom on average in the coupling's effect on the formation energy.", "The hull is built from a list of measured and predicted phases of these elements, in the same method. Most of those were relaxed by a learned potential and then loosely by DFT, which in a few left the potential's cell as it was.", "Without spin–orbit coupling, which lowers free atoms of Tl, Pb, Bi and Po, the cohesive energy is too high.", "The states at the Fermi level are averaged over about 0.1 eV.", "The formation energy is relative to hcp Tl and trigonal Se."], "structure": {"cell": {"a": 4.455, "c": 5.495}, "sites": [["Tl", "2d", "1/3", "2/3", 0.2925], ["Se", "1a", 0, 0, 0]], "relaxed_in": "r²SCAN+rVV10", "before_relaxation": {"source": "a calculated one, made by putting other elements into a structure from the Materials Project or the Crystallography Open Database and relaxing it with the learned potential PET-OMat", "space_group": "P-3m1", "cell": {"a": 4.472, "c": 6.187}, "sites": [["Tl", "2d", "1/3", "2/3", 0.2707], ["Se", "1a", 0, 0, 0]]}}, "values": {"formation_energy_eV_per_atom": -0.41, "energy_above_hull_meV_per_atom": 15, "cohesive_energy_eV_per_atom": 2.88, "band_gap_eV": 0.0, "states_at_fermi_level_per_eV_per_atom": 0.03, "unenhanced_sommerfeld_coefficient_mJ_per_K2_per_mol_of_atoms": 0.08, "density_g_per_cm3": 8.57, "volume_Å3_per_atom": 31.49, "magnetic_order": "none", "formation_energy_with_spin_orbit_eV_per_atom": -0.348, "band_gap_with_spin_orbit_eV": 0.0, "states_at_fermi_level_with_spin_orbit_per_eV_per_atom": 0.04, "dimensions_of_bonding": 3, "is_polar": false, "nearest_neighbours_Å": {"Tl–Se": 3.03}, "neighbours": {"Tl": "3 Se at 3.03 Å and 3 Tl at 3.44 Å", "Se": "6 Tl at 3.03 Å [SeTl₆ octahedron, angles 85 to 95°]"}, "lowest_mixture_of_other_formulas": [{"formula": "Tl5Se3", "space_group": "P4/n", "share_of_atoms": 0.889, "formation_energy_eV_per_atom": -0.415, "structure_is_from": "the Materials Project"}, {"formula": "Tl", "share_of_atoms": 0.111}], "energy_above_that_mixture_meV_per_atom": -41}, "measured": ["Measured on Tl2Se (phase not stated): cohesive energy 2.37 eV per atom (heats of formation).", "Measured on Tl2Se (tetragonal, P4/n): density 9.05 g/cm³.", "Measured on Tl2Se (phase not stated): density 9.05 g/cm³ (298 K).", "Measured on Tl2Se (phase not stated): formation enthalpy -94.1 kJ/mol (298.15 K).", "Measured on Tl2Se (phase not stated): formation enthalpy -22.12 kcal/mol (298 K)."], "notes_on_the_results": {"notes": ["Through its 3 Se, Tl shares edges with 3 Tl, and corners with 9 Tl (Tl–Se–Tl 95 to 180°).", "The crystal's strongest bonds, judged by their lengths, formed layers before its relaxation, and now form a three-dimensional network. A bond that joins them, Tl–Tl, has shortened from 3.84 to 3.44 Å.", "The crystal lies 15 meV per atom above another structure of this formula, one built by analogy with a form of Tl₂S, in space group P31m. That structure has a formation energy of −0.424 eV per atom and 30.8 Å³ per atom, and is listed with 27 atoms in its primitive cell. On its own mesh of k-points, that structure's gap is 1.1 eV in r²SCAN+rVV10.", "No moments survive from a start with parallel spins.", "It has no gap, as the valence and conduction bands overlap, by at least 0.24 eV.", "With spin–orbit coupling it has no gap, as the valence and conduction bands overlap by at least 0.36 eV. Without it there is none, as they overlap by at least 0.24 eV. The two overlaps come from different k-points, so a change in them needn't all be the coupling's."], "on_the_method": {"known_error": "On compounds with a large volume per atom in our tests, it missed measured formation enthalpies by 0.06 eV per atom and volumes by 1.7% on average. Its competing phases and elements may have used any of our builds. Put on one zero, their energies agreed within 0.13 meV per atom in nine of ten, but about one magnetic run in fifty ended in another state."}}, "run_times": {"relaxation_and_ground_state": ["Our DFT code, r²SCAN+rVV10 single point, 3 runs (3 atoms): from 3 s (100 k-points, spin-polarised) to 6 s (448 k-points, light settings) on 4 vCPUs, summing to 14 s.", "Our DFT code, r²SCAN+rVV10 relaxation (3 atoms, 525 k-points, 7 steps): 9 s on 4 vCPUs (Intel Xeon 6975P-C).", "Our DFT code, r²SCAN+rVV10 relaxation (3 atoms, 2,304 k-points, 6 steps): 9 s on 16 vCPUs (AMD EPYC).", "Our DFT code, r²SCAN+rVV10 single point with band energies, 2 runs (3 atoms, 525 k-points): 9 s (bands at 21 k-points) and 18 s (bands at 231 k-points) on 4 vCPUs (Intel Xeon).", "Our DFT code, r²SCAN+rVV10 single point with band energies (3 atoms, 525 k-points, bands at 908 k-points): 11 s on 16 vCPUs (Intel Xeon).", "Our DFT code, r²SCAN+rVV10 single point with density of states (3 atoms, 1,859 k-points): 20 s on 4 vCPUs (Intel Xeon).", "Our DFT code, r²SCAN+rVV10+SOC single point with density of states (3 atoms, 1,859 k-points): 18 s on 16 vCPUs (Intel Xeon).", "Our DFT code, r²SCAN+rVV10+SOC single point with band energies (3 atoms, 1,859 k-points, bands at 9 k-points): 12 s on 16 vCPUs (Intel Xeon).", "Together these used 18 vCPU-minutes."]}}